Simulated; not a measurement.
{"formula": "Ce2MgN2Se2", "space_group": "C2/m", "property": "refractive index and optical absorption", "method": {"name": "r²SCAN by independent particles, moved to HSE06's gap, without excitons, local fields, phonons or spin–orbit coupling", "program": "dft", "known_error": "In our tests on 54 crystals with direct gaps over 1.2 eV, it missed the refractive index measured below the gap by 3% on average, while Abbe numbers were about a quarter too high, and absorption near the edge was often only half the measured."}, "notes": ["r²SCAN misplaces the f levels of Ce, so the transitions from or to them are unreliable.", "The onsets share the error of HSE06's gap. In our three tests on gaps that end in an empty f level, HSE06 without spin–orbit coupling lay 0 to 1.1 eV above the measured optical gap."], "caution": "Some of these results are doubtful; see the notes after them.", "values": {"refractive_index_at_long_wavelengths": 3.06, "electronic_permittivity": 9.39, "refractive_index_at_589_nm": 3.97, "refractive_index_at_589_nm_by_polarisation": {"nearly perpendicular to the bc plane": 3.8, "at 5° from c": 4.03, "along b": 4.1}, "birefringence_at_long_wavelengths": 0.278, "birefringence_at_589_nm": 0.299, "abbe_number": null, "onset_of_direct_absorption_at_1_per_μm_eV": 1.84, "onset_above_band_gap_eV": 0.17, "onset_of_direct_absorption_at_10_per_μm_eV": 2.2, "direct_absorption_at_589_nm_per_μm": 7.2, "efficiency_of_an_ideal_solar_cell_0.5_μm_thick_by_direct_absorption_percent": 24.8}, "structure": {"cell": {"a": 11.502, "b": 3.851, "c": 7.044, "beta": 121.72}, "sites": [["Ce", "4i", 0.1954, 0, 0.7573], ["Mg", "2a", 0, 0, 0], ["N", "4i", 0.2028, 0, 0.0837], ["Se", "4i", 0.4356, 0, 0.6721]], "relaxed_in": "r²SCAN", "starting_structure": "a calculated one from the Alexandria database"}, "ground_state": {"method": "r²SCAN", "program": "dft", "energy_above_hull_meV_per_atom": 20, "magnetic_order": "none"}, "notes_on_the_results": {"notes": ["Every transition is moved up by 0.80 eV, which makes the least direct gap 1.66 eV, as in HSE06. That is also its band gap.", "The transition across r²SCAN's least direct gap, at Γ, is weak: its Kane energy 2|p|²/m is 0.04 eV, as a mean over polarisations. No transition at that point up to 3.0 eV higher has a mean Kane energy of 1 eV.", "Some polarisation reaches 1 per μm at 1.73 eV, and at 1.96 eV all of them do, a spread of 0.23 eV. The first polarisation lies at 26° from c and the last at 51° from a, 83° apart.", "Up to 9 eV, the mean ε₂, smoothed by 0.1 eV, has peaks of 14 at 2.7 eV and 8.5 at 6.8 eV.", "Light of 589 nm lies above the direct gap, so the index there is the real part of a complex one, which we haven't tested and which can change fast with the wavelength. The mean index rises by 0.3832 from 656 to 486 nm, for an Abbe number of 7.8, which doesn't count, since the crystal absorbs at or near those wavelengths.", "Sunlight (AM1.5G) offers 23.6 mA/cm² above the band gap of 1.66 eV, of which a film 500 nm thick on a mirror, with no reflection at its front, absorbs 19.8. With only the radiative loss of a perfect absorber with that gap, a film's efficiency would be 24.8%.", "Spin–orbit coupling, which is left out, narrows the band gap by 0.09 eV, and may move the onsets by as much.", "The remaining notes are on the crystal's structure and ground state.", "At its size, the gap in r²SCAN is typically 20 to 40% too narrow, by our tests, and can be under half the real one."]}, "run_times": {"this_property": ["HSE06 single point with band energies (7 atoms, 135 k-points, bands at 6 k-points): 3.3 min on 16 vCPUs (Intel Xeon).", "r²SCAN single point with independent-particle optics (7 atoms, 240 k-points, 89 bands, k·p interpolation between the k-points): 73 s on 4 vCPUs (Intel Xeon).", "r²SCAN single point with independent-particle optics (7 atoms, 240 k-points, 1 k-point for the optics, 35 empty bands): 45 s on 4 vCPUs (Intel Xeon).", "Together these used 60 vCPU-minutes."]}}